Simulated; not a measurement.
{"formula": "Ba4P", "space_group": "Cm", "property": "magnetic moments under pressure", "method": {"name": "r²SCAN+rVV10, from cells of slightly less and more volume with the shape and atoms relaxed, at 0 K", "program": "dft", "known_error": "In our tests of r²SCAN on three strongly magnetic metals, the net moment's fall with pressure was within 12% of the measured one in two of them, but three times too small in YFe₂, and in 29 crystals whose d ln m/d ln V was 1 or more, another meta-GGA found no magnetic order in half, and typically differed by a factor of two in the rest."}, "notes": ["The remaining notes are on the crystal's structure and ground state.", "The crystal's structure is within 0.1 Å of space group C2/m."], "caution": "Some of these results are doubtful; see the notes after them.", "values": {"log_moment_slope_with_log_volume": null, "hydrostatic_bulk_modulus_GPa": null}, "structure": {"cell": {"a": 15.744, "b": 4.078, "c": 9.538, "beta": 127.09}, "sites": [["Ba", "2a", 0, 0, 0], ["Ba", "2a", 0.0369, 0, 0.5664], ["Ba", "2a", 0.2237, 0, 0.4626], ["Ba", "2a", 0.8116, 0, 0.0997], ["P", "2a", 0.5178, 0, 0.283]], "relaxed_in": "r²SCAN+rVV10", "starting_structure": "a calculated one from the Alexandria database"}, "ground_state": {"method": "r²SCAN+rVV10", "program": "dft", "energy_above_hull_meV_per_atom": 38, "magnetic_order": "ferromagnetic", "kind_of_order_is_decided_in_this_method": false}, "notes_on_the_results": {"notes": ["Under pressure the cell has a strain that costs next to nothing, so no slope is given.", "Its elastic constants didn't settle whether the structure is mechanically stable, and these results are for it with its symmetry kept.", "The remaining notes are on the crystal's structure and ground state.", "The crystal's relaxation moved far from the starting structure.", "The crystal's relaxation began in space group I4/m with 5 atoms in the primitive cell, and didn't keep that symmetry.", "DFT often gives a metal weak moments that the real one lacks, so this one's may not be real."]}, "run_times": {"this_property": ["r²SCAN+rVV10 relaxation in a fixed cell, 5 runs (5 atoms, 384 k-points, spin-polarised): from 2.1 min (3 steps) to 4.6 min (6 steps) on 16 vCPUs (Intel Xeon), summing to 17 min."]}}